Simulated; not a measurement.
{"formula": "Sr3Ge2O7", "space_group": "I4/mmm", "property": "elastic stiffness", "method": {"name": "r²SCAN, from the stresses under strains of about 1% with the atoms relaxed, at 0 K", "program": "dft", "known_error": "In our tests of r²SCAN on semiconductors and insulators without moments, the bulk modulus was typically 6% from the measured one (167 crystals), and the shear modulus 4%, mostly too high (57)."}, "notes": ["The constants are the independent ones, in Voigt's notation, with x along a and y in the plane of a and b.", "The first three moduli are a polycrystal's, as Hill's means of Reuss's and Voigt's bounds, and they give the sound speeds and the Debye temperature. The hydrostatic bulk modulus is a single crystal's, in the limit of zero pressure. The minimum conductivity is Cahill's estimate of what vibrations alone would carry in the same solid fully disordered, at high temperature, and isn't the crystal's.", "An elastically stable crystal can still have unstable vibrations.", "The remaining notes are on the crystal's structure and ground state.", "The gap in r²SCAN is typically 20 to 30% too narrow, by our tests."], "values": {"bulk_modulus_GPa": 152, "shear_modulus_GPa": 95.7, "young_modulus_GPa": 237, "poisson_ratio": 0.24, "elastically_stable": true, "elastic_constants_GPa": {"C11": 265, "C12": 88.3, "C13": 97.9, "C33": 273, "C44": 91.4, "C66": 128}, "density_g_per_cm3": 5.93, "hydrostatic_bulk_modulus_GPa": 152, "bulk_modulus_bounds_GPa": [152, 152], "shear_modulus_bounds_GPa": [94.6, 96.7], "universal_anisotropy_index": 0.11, "bulk_over_shear_modulus": 1.59, "young_moduli_along_x_y_z_GPa": [217, 217, 219], "linear_compressibilities_along_x_y_z_per_TPa": [2.27, 2.27, 2.04], "longitudinal_sound_speed_km_per_s": 6.87, "transverse_sound_speed_km_per_s": 4.02, "mean_sound_speed_km_per_s": 4.46, "debye_temperature_K": 577, "minimum_lattice_thermal_conductivity_W_per_m_K": 1.6}, "structure": {"cell": {"a": 3.823, "c": 19.938}, "sites": [["Sr", "2a", 0, 0, 0], ["Sr", "4e", 0, 0, 0.1838], ["Ge", "4e", 0, 0, 0.404], ["O", "2b", 0, 0, 0.5], ["O", "4e", 0, 0, 0.3094], ["O", "8g", 0, 0.5, 0.0947]], "relaxed_in": "r²SCAN", "starting_structure": "a calculated one from the Open Quantum Materials Database"}, "ground_state": {"method": "r²SCAN", "program": "dft", "energy_above_hull_meV_per_atom": 76, "magnetic_order": "none"}, "run_times": {"this_property": ["r²SCAN relaxation in a fixed cell for the elastic constants, 5 runs (12 atoms, 128 k-points): from 6 s (1 step) to 32 s (5 steps) on 4 vCPUs, summing to 81 s."]}}